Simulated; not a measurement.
{"formula": "FeTiSbO6", "space_group": "P-31c", "property": "effective masses", "method": {"name": "r²SCAN+U without spin–orbit coupling or phonons, as the bare bands' conductivity masses, averaged over each edge's carriers at 300 K", "program": "The DFT code and BoltzTraP2 26.3.1"}, "notes": ["A carrier's mass is the harmonic mean over directions.", "The distance to the next band is the least at one k-point, among the states within 0.1 eV of the edge.", "The moments are held in their order, which a real crystal may have lost at 300 K. Another order, even of nearly the same energy, can halve or double a heavy mass.", "Values are capped at 50 mₑ. A heavier mass is only rough, and the interpolation's noise can make it far too light.", "These masses can depend strongly on the U, and with the same U two codes differed by a quarter in one of our tests. Real carriers in such a crystal may hop as small polarons, which are left out.", "Coordinates of k are in the reciprocal axes of the conventional cell.", "The remaining notes are on the crystal's structure and ground state.", "In our tests on oxides, the gap in r²SCAN with a U missed measured ones by 0.5 eV on average, and was about as often too wide as too narrow.", "r²SCAN+U can choose the wrong magnetic order, or give one to a crystal that really has none."], "caution": "Some of these results are doubtful; see the notes after them.", "values": {"electron_mass_mₑ": 4.5, "electron_masses_by_direction_mₑ": {"in the ab plane": 3.0, "along c": "over 50"}, "electron_density_of_states_mass_mₑ": 12, "effective_density_of_conduction_states_at_300_K_per_cm3": 1.1e+21, "conduction_bottom_at": "L", "distance_to_the_next_conduction_band_of_its_spin_eV": 0.02, "hole_mass_mₑ": 2.3, "hole_masses_by_direction_mₑ": {"in the ab plane": 4.4, "along c": 1.1}, "hole_density_of_states_mass_mₑ": 8.4, "effective_density_of_valence_states_at_300_K_per_cm3": 6.1e+20, "valence_top_at": "near k = (0.13, 0, 0)", "distance_to_the_next_valence_band_of_its_spin_eV": 0.03}, "structure": {"cell": {"a": 5.069, "c": 8.771}, "sites": [["Fe", "2b", 0, 0, 0], ["Ti", "2c", "1/3", "2/3", 0.25], ["Sb", "2d", "2/3", "1/3", 0.25], ["O", "12i", 0.003, 0.3426, 0.1297]], "relaxed_in": "r²SCAN+U (U = 2.5 eV on Fe and 1.4 eV on Ti)", "starting_structure": "a calculated one from the Alexandria database"}, "ground_state": {"method": "r²SCAN+U", "program": "dft", "energy_above_hull_meV_per_atom": 109, "magnetic_order": "antiferromagnetic"}, "notes_on_the_results": {"notes": ["Electrons, whose edge lies at L: 3.04 mₑ in the ab plane and 820 along c, with a harmonic mean of 4.55. Their density-of-states mass, with all bands and valleys, is 12.3 mₑ. At the edge's own wavevector, the next band of its spin lies 0.18 eV higher. Among the states within 0.1 eV of the edge, that vertical distance falls to about 0.02 eV.", "HSE06 puts the conduction bottom at M, so the electrons' masses may differ from these.", "The remaining notes are on the crystal's structure and ground state.", "Another structure of this formula, one from the Materials Project in space group P4_2nm, lies 102 meV per atom below the crystal."], "on_the_method": {"known_error": "We have no test on magnets or on bands as narrow as its electrons', whose masses depend strongly on the functional and the U, and whose real carriers often hop as small polarons."}}, "run_times": {"this_property": ["r²SCAN+U single point with band energies, 6 runs (18 atoms, 320 k-points, spin-polarised): from 18 s (bands at 56 k-points) to 41 s (bands at 320 k-points) on 16 vCPUs (AMD EPYC), summing to 2.7 min.", "BoltzTraP2, band interpolation and Boltzmann transport (18 atoms, 14 bands, 579 irreducible k-points): 12 s on 4 vCPUs (AMD EPYC).", "Together these used 45 vCPU-minutes."]}}